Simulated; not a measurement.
{"formula": "BiScO3", "space_group": "C2/c", "property": "point defect", "of": {"defect": "Sc on Bi's site"}, "method": {"name": "HSE06 supercell at one k-point, with the atoms held where r²SCAN left them after a search in PBEsol, and corrected for its size", "program": "VASP 6.6.1, with our DFT code for the band gap and the permittivities, and pydefect 0.10.1 for the correction", "known_error": "This sort of defect wasn't checked systematically, but donors' levels deeper than 0.1 eV were 0.3 eV from measured ones on average, and anion vacancies' 0.5 eV."}, "notes": ["The remaining notes are on the crystal's structure and ground state.", "With spin–orbit coupling a gap in r²SCAN is usually too narrow, so it needn't be nearer the real one than the gap without."], "caution": "Some of these results are doubtful; see the notes after them.", "structure": {"cell": {"a": 9.889, "b": 5.834, "c": 10.063, "beta": 108.47}, "sites": [["Bi", "8f", 0.1354, 0.1826, 0.6337], ["Sc", "4c", 0.25, 0.25, 0], ["Sc", "4e", 0, 0.2479, 0.25], ["O", "8f", 0.0809, 0.182, 0.082], ["O", "8f", 0.1474, 0.0317, 0.8344], ["O", "8f", 0.1602, 0.4642, 0.3673]], "relaxed_in": "r²SCAN", "starting_structure": "a calculated one from the Materials Project"}, "values": {"host_band_gap_eV": 3.89, "stable_charges": null, "transition_levels": [{"charges": "+2/0", "above_valence_band_eV": null, "below_conduction_band_eV": null}, {"charges": "0/-2", "above_valence_band_eV": 3.65, "below_conduction_band_eV": 0.24}]}, "ground_state": {"method": "r²SCAN", "program": "our DFT code", "energy_above_hull_meV_per_atom": 25, "magnetic_order": "none"}, "notes_on_the_results": {"notes": ["Charges from +2 to −2 were calculated, in a supercell of 60 atoms whose images lie 9.9 Å apart. There, at one mean-value k-point, away from Γ, VASP relaxed 17 defect structures with PBEsol, and then, with r²SCAN, the best at each charge that the defect held. A relaxation stops, often at its first step in the second functional, once it is predicted to gain under 4 meV more in the first or 8 meV in the second, and that gain is counted. One that runs out of steps may have up to 50 meV left. The size correction (after Kumagai and Oba) uses a static permittivity of 22 to 55 by axis. Of two sites it is on the one that is lowest at a charge of 0, by 0.00 eV in PBEsol. Its other charges were started only there, and on another site its levels may differ.", "VASP then ran HSE06 on six of the defect's structures and on the perfect cell, with the atoms held. Those are the states that were stable in r²SCAN or might become so, and the hybrid hasn't tested any other charge. The valence-band top is the perfect cell's highest level, moved by r²SCAN's step from its k-point to the true top, and the gap of 3.9 eV is HSE06's by our DFT code. These values leave out spin–orbit coupling, which narrows the ground state's gap by 0.28 eV.", "The study in r²SCAN has these doubts. At a charge of +2, but for the move of the valence-band top to HSE06's, holes are bound hardly more deeply than in the perfect crystal, if at all, and may lie on the host. So that charge isn't counted. Whether a charge more positive than 0 is stable isn't known, since that turns on an energy that this method can't give. The hybrid ran only on its structures, so a level beside a charge of +2 isn't settled here either.", "As the Fermi level rises through the gap, the defect's charge seems to go from +2 to 0, then −2. (+2/0) isn't settled, and came out 0.75 eV above the valence-band top and 3.14 eV below the conduction-band bottom. It takes more than one electron at once (negative U), and there the charge +1 lies 0.18 eV higher. (0/−2) lies 3.65 eV above the valence-band top and 0.24 eV below the conduction-band bottom. It takes more than one electron at once (negative U), and there the charge −1 lies 0.20 eV higher.", "Counting from the valence-band top, the study from r²SCAN's energies, in the same gap, has (+2/0) at 0.78 eV; (0/−2) at 3.53 eV. Not all of that study's levels are settled.", "At a charge of 0, it has 5 O at 2.01 to 2.36 Å, where Bi had 4 O at 2.17 to 2.52 Å. At a charge of −2, it has 6 O at 2.08 to 2.29 Å, where Bi had 4 O at 2.17 to 2.52 Å, and lies 0.5 Å off the site, and one O atom has moved 1.1 Å towards the defect's site. At a charge of +2, it has 5 O at 2.04 to 2.34 Å, where Bi had 4 O at 2.17 to 2.52 Å.", "At a charge of −2 at least one starting structure didn't settle, or rearranged the whole cell, and is left out. Where Sc has a partly filled d or f shell, its levels are less sure, since its structures and spins are r²SCAN's, and a hybrid too can misplace such a shell. That near the conduction-band bottom, and at so high a charge, (0/−2) may not lie in the gap at all, given the error of the correction for the cell's size.", "An electron that might trap itself beside it wasn't sought. Places off the site weren't searched at a charge of 0, and so small an ion may lie lower at one. This Sc has no valence electron left to give once the defect's charge is 0, so at +2 the further holes are on the host's atoms, some of which may have formed a new bond. Only the nearest neighbours are listed, so longer bonds may be left out.", "In the study in r²SCAN, but for the move of the conduction-band bottom to HSE06's, the last electron at a charge of −2 is bound hardly more deeply, if at all, than one that traps itself in the perfect crystal, which gains perhaps 0.20 eV with its self-interaction avoided. So it may belong or pass to the host, and that charge may not be stable. In such a compound of Bi, HSE06's gap may be too wide as well as too narrow, and the levels' depths err with it.", "The remaining notes are on the crystal's structure and ground state.", "The crystal's relaxation began in space group Cc with 20 atoms in the primitive cell, and ended within 0.03 Å of the higher symmetry of space group C2/c.", "Without spin–orbit coupling, a wide gap in r²SCAN of an oxide of Bi is typically within about 10% of the measured edge of absorption."]}, "run_times": {"this_property": ["Our DFT code, r²SCAN single point (20 atoms, 32 k-points): 11 s on 4 vCPUs (AMD EPYC).", "Our DFT code, r²SCAN single point (20 atoms, 192 k-points): 18 s on 16 vCPUs (AMD EPYC).", "Our DFT code, HSE06 single point with band energies (20 atoms, 24 k-points, bands at 1 k-point): 76 s on 16 vCPUs (AMD EPYC).", "Our DFT code, r²SCAN single point with band energies (20 atoms, 64 k-points, bands at 4 k-points): 17 s on 4 vCPUs (AMD EPYC).", "Our DFT code, r²SCAN DFPT Γ-point phonons, permittivity and Born charges with their ground state (20 atoms, 32 k-points, further k-points of its own for the field's response): 2.5 min on 4 vCPUs (AMD EPYC 9R45).", "Our DFT code, r²SCAN DFPT Γ-point phonons with their ground state (20 atoms, 147 k-points): 7 s on one H100 GPU.", "pydefect, finite-size charge corrections, 31 runs: 2 to 4 s each on 4 vCPUs, summing to 81 s.", "Its runs, timed or not, include those on the perfect crystal, and the semilocal search for the defect's structures."]}}